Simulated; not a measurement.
{"title": "NH₃(g) + CH₃* → NH₂* + CH₄(g), at a surface In atom on InN(10-10)", "sort": "exchange with a surface group", "process": "epitaxy on InN from the vapour, or its doping, pretreatment or contamination", "equation": "NH₃(g) + CH₃* → NH₂* + CH₄(g)", "surface": "InN(10-10): the unreconstructed m-plane. It is clean but for the reacting site. The site is two bonded surface atoms (In and N), of which the first bears CH₃ and the second H. The step takes place at the first of those two atoms. In the equation, * marks a group on the surface.", "molecules": ["ammonia"], "series": [{"series": "exchange with a surface group, as the crystal changes (reaction: NH₃(g) + CH₃* → NH₂* + CH₄(g); face: (10-10); cover of the other sites: none; other atom's group: H)", "what_changes": "the crystal", "here": "InN, at a surface In atom"}, {"series": "exchange with a surface group, as the reaction changes (crystal: InN; face: (10-10); cover of the other sites: none; other atom's group: H; at a surface In atom)", "what_changes": "the reaction", "here": "NH₃(g) + CH₃* → NH₂* + CH₄(g)"}, {"series": "exchange with a surface group, as the face changes (reaction: NH₃(g) + CH₃* → NH₂* + CH₄(g); crystal: InN; cover of the other sites: none; other atom's group: H; at a surface In atom)", "what_changes": "the face", "here": "(10-10)"}], "method": {"slab": "The slab has 6 atomic layers, and was built at the bulk's r²SCAN+rVV10 lattice constants. Its lowest two layers are held, as is the underside's ending of H. The top's reconstruction and cover were chosen, and weren't tested against others. For this record DFT relaxed all but the 48 held atoms of the slab's 117 (In₄₈CH₂₀N₄₈), in a periodic cell of 14.15 by 11.41 Å at 90° (1.61 nm²) that is 25 Å high.", "dft": "Plane-wave PAW DFT in our DFT code, with a cutoff of 510 eV (around which the plane waves fade out), a 2×2 mesh of k-points shifted from Γ by 0.5 and 0.5 of a step, Gaussian smearing of 0.02 eV and a dipole correction. Each gas is one molecule in a box, at the same cutoff. Structures were converged on r²SCAN+rVV10's own forces, to 0.03 eV/Å unless a doubt says otherwise, by our optimiser, in which a learned potential only chooses the next point. Each energy is then a single point with a search for lower electronic states, magnetic ones included. The values in HSE06-D3(BJ), rev-vdW-DF2 and RPBE are such single points on r²SCAN+rVV10's structures, and not those methods' own minima or saddles. RPBE has no dispersion term, so can put a state that dispersion binds, as it does a large adsorbed molecule, far too high.", "search": "Paths were searched with the potential PET-MAD (PET-MAD-S 1.6, learned from r²SCAN without spin), with D3(BJ) added. From 1 choice of reacting atoms it relaxed 108 poses with the bonds half made, tried to climb from 14 of them to saddles, and drove the bonds from 10 other starts, and found 17 paths, repeats included. 2 of the lowest paths were then tried in DFT. The record gives one that runs downhill from the gas if there is one, and otherwise the lowest, preferring those without side reactions. Each saddle has a negative curvature in DFT, and was followed down on both sides. A lower path, or another reaction altogether, may exist. Any barrier between the gas and the path's start wasn't searched for in DFT.", "zero_point_terms": "They are harmonic, from the vibrations of 13 atoms at and around the reacting bonds, with all the others held. Each is for r²SCAN+rVV10's own states, and needn't suit a method whose value is between others.", "warnings": "The optimiser's points go through the program's interface for dynamics, which can warn of a trajectory's energy whenever the search jumps to an unrelated structure. A real change of electronic state at a given structure shows against its single point, and is then listed as a doubt."}, "known_errors": ["This sort of step hasn't been checked against measurements. Where 17 of our saddles' energies from the gas were set against experiments, mostly for small molecules on silicon and metals, r²SCAN+rVV10 was off by 0.38 eV on average (70% of their mean size), and too low in 16. On the same structures the error was 0.30 eV (55%) in rev-vdW-DF2, 0.28 eV (51%) in RPBE.", "In 94 random steps of this kind, a second search with two to four times the tries found a path more than 0.1 eV lower, or one with no barrier, in 6, where barriers averaged 1.0 eV. Six slower ones hadn't ended, and neither search can find a mechanism that wasn't among its routes.", "On our structures, mostly of non-metals, VASP's single points repeated 133 of r²SCAN+rVV10's barriers to 0.008 eV on average (1% of their mean size), and 159 reaction energies to 0.012 eV (1%). A finer k-mesh moved such values by under 0.01 eV on average (under 1%), and by 0.17 eV at most.", "Energies are electronic ones, extrapolated to no smearing, with no zero-point, thermal or entropy terms and no spin–orbit coupling. They hold for this slab and coverage, and the slab's size wasn't varied for this case."], "doubts": ["Some of these results are doubtful; see the notes after them."], "reacting_bonds": {"site_and_mechanism": "the molecule's H atom bonds to the surface group's C atom, and the rest of the molecule stays on the surface", "bonds_to_form": ["H119–C114"], "bonds_to_break": ["N118–H119", "In2–C114"], "pairs_that_the_search_drew_together": ["N118–In2"]}, "outcome": "Two saddles were found on the path.", "values": [{"quantity": "barrier", "definition": "The energy of saddle 2 less that of the path's start. It's the path's largest rise from a minimum to a later saddle. In HSE06-D3(BJ), another of the path's saddles or minima gives a larger value, which is the one given.", "eV": {"r²SCAN+rVV10": 1.5, "HSE06-D3(BJ)": 1.62, "rev-vdW-DF2": 1.48, "RPBE": 1.51}, "agreement": "The slab's 3 methods with dispersion span 0.14 eV, or 9% of r²SCAN+rVV10's value.", "zero_point_term_to_add_eV": {"r²SCAN+rVV10": -0.14}}, {"quantity": "saddle's energy from the gas", "definition": "The energy of saddle 2 less that of the reactants apart. It's negative where the saddle lies below the gas's level. In HSE06-D3(BJ), another of the path's saddles or minima gives a larger value, which is the one given.", "eV": {"r²SCAN+rVV10": -0.03, "HSE06-D3(BJ)": 0.1, "rev-vdW-DF2": 0.11, "RPBE": 0.62}, "agreement": "The slab's 3 methods with dispersion lie on both sides of zero, and span 0.14 eV.", "zero_point_term_to_add_eV": {"r²SCAN+rVV10": -0.04}}, {"quantity": "reverse barrier, out of an earlier well", "definition": "The energy of saddle 1 less that of intermediate 1. It's the largest such rise on the way back from the path's end. Intermediate 1 comes before the step's own change is complete, and from the path's end back to it the largest rise is only 0.62 eV in r²SCAN+rVV10.", "eV": {"r²SCAN+rVV10": 1.16, "HSE06-D3(BJ)": 1.29, "rev-vdW-DF2": 1.16, "RPBE": 1.16}, "agreement": "The slab's 3 methods with dispersion span 0.13 eV, or 11% of r²SCAN+rVV10's value.", "zero_point_term_to_add_eV": {"r²SCAN+rVV10": -0.04}}, {"quantity": "adsorption energy", "definition": "The energy of the path's start less that of the reactants apart. It's negative where the gas binds, before it reacts. Only places near the reacting sites were searched.", "eV": {"r²SCAN+rVV10": -1.52, "HSE06-D3(BJ)": -1.52, "rev-vdW-DF2": -1.36, "RPBE": -0.89}, "agreement": "The slab's 3 methods with dispersion agree on the sign, and span 0.16 eV, or 11% of r²SCAN+rVV10's value. RPBE, without dispersion, has the same sign as r²SCAN+rVV10.", "zero_point_term_to_add_eV": {"r²SCAN+rVV10": 0.1}}, {"quantity": "reaction energy", "definition": "The energy of the products apart less that of the reactants apart. It's negative where the step releases energy. The surface after was relaxed from this path's end, and may not be in its lowest form.", "eV": {"r²SCAN+rVV10": -0.7, "HSE06-D3(BJ)": -0.53, "rev-vdW-DF2": -0.66, "RPBE": -0.57}, "agreement": "The slab's 3 methods with dispersion agree on the sign, and span 0.17 eV, or 24% of r²SCAN+rVV10's value. RPBE, without dispersion, has the same sign as r²SCAN+rVV10.", "zero_point_term_to_add_eV": {"r²SCAN+rVV10": 0.03}}, {"quantity": "reaction energy before anything leaves", "definition": "The energy of the path's end less that of the reactants apart.", "eV": {"r²SCAN+rVV10": -0.65, "HSE06-D3(BJ)": -0.6, "rev-vdW-DF2": -0.51, "RPBE": -0.16}, "agreement": "The slab's 3 methods with dispersion agree on the sign, and span 0.14 eV, or 22% of r²SCAN+rVV10's value. RPBE, without dispersion, has the same sign as r²SCAN+rVV10.", "zero_point_term_to_add_eV": {"r²SCAN+rVV10": 0.04}}, {"quantity": "desorption energy of what leaves", "definition": "The energy of the products apart less that of the path's end. It includes the surface's relaxation afterwards, and no barrier to it was searched for.", "eV": {"r²SCAN+rVV10": -0.06, "HSE06-D3(BJ)": 0.07, "rev-vdW-DF2": -0.15, "RPBE": -0.41}, "agreement": "The slab's 3 methods with dispersion disagree on the sign, and span 0.22 eV. RPBE, without dispersion, has the same sign as r²SCAN+rVV10.", "zero_point_term_to_add_eV": {"r²SCAN+rVV10": -0.01}}], "rate_constants": {"about": "log₁₀ of rates in s⁻¹ over one saddle at one site, by harmonic transition-state theory. Each takes its method's energies, and r²SCAN+rVV10's quantum vibrations of the atoms that the zero-point terms cover, with those under 50 cm⁻¹ raised to that. The spread is that of the methods with dispersion. It isn't the whole error, since tunnelling, other paths, anharmonic motion and the other atoms' entropy are left out. None is given where a barrier is too low for the theory, or from a molecule that the method binds by under 3kT. They haven't been checked against measurements, and aren't rates of growth or etching.", "tables": [{"of": "From the gas over saddle 2. It's for a free site and an ideal gas at 1 Torr, and holds while adsorbed molecules mostly desorb again. None is given where they would mostly fill the site.", "rates": [{"celsius": 400, "log10_per_second": {"r²SCAN+rVV10": 2.3, "HSE06-D3(BJ)": 1.6, "rev-vdW-DF2": 1.3, "RPBE": -2.5}, "spread_in_decades": 1.0}, {"celsius": 550, "log10_per_second": {"r²SCAN+rVV10": 2.3, "HSE06-D3(BJ)": 1.6, "rev-vdW-DF2": 1.4, "RPBE": -1.7}, "spread_in_decades": 0.9}, {"celsius": 700, "log10_per_second": {"r²SCAN+rVV10": 2.3, "HSE06-D3(BJ)": 1.7, "rev-vdW-DF2": 1.6, "RPBE": -1.1}, "spread_in_decades": 0.7}]}, {"of": "From the path's start over saddle 2. The molecule can desorb instead, so this doesn't rank gases by how readily they react.", "rates": [{"celsius": 400, "log10_per_second": {"r²SCAN+rVV10": 2.6, "HSE06-D3(BJ)": 1.9, "rev-vdW-DF2": 2.8, "RPBE": 2.5}, "spread_in_decades": 0.9}, {"celsius": 550, "log10_per_second": {"r²SCAN+rVV10": 4.5, "HSE06-D3(BJ)": 3.9, "rev-vdW-DF2": 4.6, "RPBE": 4.4}, "spread_in_decades": 0.7}, {"celsius": 700, "log10_per_second": {"r²SCAN+rVV10": 5.8, "HSE06-D3(BJ)": 5.3, "rev-vdW-DF2": 5.9, "RPBE": 5.7}, "spread_in_decades": 0.6}]}, {"of": "Backwards from intermediate 1 over saddle 1.", "rates": [{"celsius": 400, "log10_per_second": {"r²SCAN+rVV10": 4.2, "HSE06-D3(BJ)": 3.2, "rev-vdW-DF2": 4.2, "RPBE": null}, "spread_in_decades": 1.0}, {"celsius": 550, "log10_per_second": {"r²SCAN+rVV10": 5.7, "HSE06-D3(BJ)": 5.0, "rev-vdW-DF2": 5.8, "RPBE": null}, "spread_in_decades": 0.8}, {"celsius": 700, "log10_per_second": {"r²SCAN+rVV10": 6.8, "HSE06-D3(BJ)": 6.2, "rev-vdW-DF2": 6.8, "RPBE": null}, "spread_in_decades": 0.6}]}]}, "states": {"about": "All of these are r²SCAN+rVV10's, unless a key names another method. An atom's number is its place in the cell, and a bonded neighbour is any atom within about 1.3 times the sum of the covalent radii, which at a saddle can be a mere contact. Energies count from the surface before the step, with any arriving gas far away. An imaginary wavenumber is from DFT's curvature along a direction that the optimiser's model gave, so its size is a lower limit. Stiff vibrations are the harmonic ones above 1300 cm⁻¹, of the atoms around the reacting bonds alone. A slab's gap and edges are those of the whole thin slab at its k-points, surface states and underside included, so they aren't the material's own. Those points omit Γ, so they can overstate even the slab's gap, and serve only to compare states. Where a molecule has no bound empty level, its LUMO is a state of its box. The dipole is the whole cell's, and is positive where its positive end is on top.", "in_order": [{"state": "the surface before the step", "is": "a minimum", "lengths_Å": {"In2–C114": 2.16}, "stiff_vibrations_per_cm": [1446, 1448, 3033, 3122, 3127, 3430], "bonded_neighbours_Å": {"In2": "C114 2.16, N22 2.19, N23 2.19, N6 2.20", "C114": "H116 1.09, H117 1.09, H115 1.09, In2 2.16"}, "bader_charges_e": {"In2": 1.48, "C114": -0.37}, "gap_eV": {"r²SCAN+rVV10": 1.22, "HSE06-D3(BJ)": 1.84}, "band_edges_from_the_vacuum_eV": {"r²SCAN+rVV10": {"highest_filled": -5.35, "lowest_empty": -4.13}, "HSE06-D3(BJ)": {"highest_filled": -5.7, "lowest_empty": -3.86}}, "dipole_e_Å": 0.57}, {"state": "the arriving gas", "is": "a molecule of NH₃", "lengths_Å": {"N118–H119": 1.01}, "stiff_vibrations_per_cm": [1670, 1671, 3473, 3592, 3595], "bonded_neighbours_Å": {"N118": "H119 1.01, H120 1.01, H121 1.01", "H119": "N118 1.01"}, "bader_charges_e": {"N118": -1.05, "H119": 0.35}, "homo_lumo_gap_eV": {"r²SCAN+rVV10": 6.23, "HSE06-D3(BJ)": 6.76}}, {"state": "the path's start", "is": "a minimum", "energy_eV": -1.52, "lengths_Å": {"H119–C114": 4.24, "N118–H119": 1.01, "In2–C114": 2.18, "N118–In2": 4.0}, "bonded_neighbours_Å": {"In2": "N23 2.17, N22 2.18, N6 2.20, C114 2.18", "C114": "H116 1.09, H115 1.09, H117 1.09, In2 2.18", "N118": "H119 1.01, H121 1.02, H120 1.05, In3 2.28", "H119": "N118 1.01"}, "bader_charges_e": {"In2": 1.48, "C114": -0.38, "N118": -1.19, "H119": 0.39, "sum over the atoms from the gas": 0.09}, "gap_eV": {"r²SCAN+rVV10": 1.23, "HSE06-D3(BJ)": 1.86}, "dipole_e_Å": 0.96, "other_bonds_since_the_reactants": "In3–N118 formed"}, {"state": "saddle 1", "is": "a saddle", "energy_eV": -0.05, "lengths_Å": {"H119–C114": 2.7, "N118–H119": 1.01, "In2–C114": 2.44, "N118–In2": 2.36}, "angles_deg": {"N118–H119–C114": 95, "In2–C114–H119": 69}, "imaginary_wavenumber_per_cm": 185, "bonded_neighbours_Å": {"In2": "N22 2.17, N6 2.19, N23 2.27, N118 2.36, C114 2.44", "C114": "H116 1.09, H117 1.10, H115 1.10, In2 2.44, In1 2.62", "N118": "H119 1.01, H120 1.02, H121 1.05, In2 2.36", "H119": "N118 1.01"}, "bader_charges_e": {"In2": 1.64, "C114": -0.46, "N118": -1.17, "H119": 0.39}, "gap_eV": {"r²SCAN+rVV10": 1.16, "HSE06-D3(BJ)": 1.79}, "dipole_e_Å": 0.98, "other_bonds_since_the_reactants": "In1–C114 formed"}, {"state": "intermediate 1", "is": "a minimum", "energy_eV": -1.21, "lengths_Å": {"H119–C114": 2.54, "N118–H119": 1.02, "In2–C114": 4.21, "N118–In2": 2.26}, "bonded_neighbours_Å": {"In2": "N22 2.10, N23 2.13, N6 2.14, N118 2.26", "C114": "H116 1.09, H115 1.09, H117 1.09, In1 2.18", "N118": "H120 1.01, H119 1.02, H121 1.06, In2 2.26", "H119": "N118 1.02"}, "bader_charges_e": {"In2": 1.59, "C114": -0.38, "N118": -1.2, "H119": 0.42}, "gap_eV": {"r²SCAN+rVV10": 0.94, "HSE06-D3(BJ)": 1.55}, "dipole_e_Å": 0.98, "other_bonds_since_the_reactants": "In1–C114 formed"}, {"state": "saddle 2", "is": "a saddle", "energy_eV": -0.03, "lengths_Å": {"H119–C114": 1.34, "N118–H119": 1.43, "In2–C114": 4.16, "N118–In2": 2.14}, "angles_deg": {"N118–H119–C114": 160, "In2–C114–H119": 17}, "imaginary_wavenumber_per_cm": 1237, "bonded_neighbours_Å": {"In2": "N22 2.14, N118 2.14, N23 2.14, N6 2.16", "C114": "H117 1.09, H116 1.09, H115 1.10, H119 1.34, In1 2.42", "N118": "H120 1.01, H121 1.02, In2 2.14", "H119": "C114 1.34"}, "bader_charges_e": {"In2": 1.6, "C114": -0.41, "N118": -1.22, "H119": 0.37}, "gap_eV": {"r²SCAN+rVV10": 1.16, "HSE06-D3(BJ)": 1.79}, "dipole_e_Å": 0.89, "other_bonds_since_the_reactants": "In1–C114 formed"}, {"state": "the path's end", "is": "a minimum", "energy_eV": -0.65, "lengths_Å": {"H119–C114": 1.1, "N118–H119": 2.53, "In2–C114": 4.57, "N118–In2": 2.07}, "bonded_neighbours_Å": {"In2": "N118 2.07, N22 2.17, N23 2.17, N6 2.18", "C114": "H117 1.09, H115 1.09, H116 1.09, H119 1.10", "N118": "H120 1.02, H121 1.02, In2 2.07", "H119": "C114 1.10"}, "bader_charges_e": {"In2": 1.6, "C114": -0.1, "N118": -1.24, "H119": 0.05}, "gap_eV": {"r²SCAN+rVV10": 1.24, "HSE06-D3(BJ)": 1.87}, "dipole_e_Å": 0.66}, {"state": "the surface after the step", "is": "a minimum", "lengths_Å": {"N118–In2": 2.24}, "stiff_vibrations_per_cm": [1544, 3436, 3438, 3537], "bonded_neighbours_Å": {"In2": "N22 2.13, N23 2.16, N6 2.17, N118 2.24", "N118": "H120 1.02, H121 1.02, In2 2.24, In1 2.32"}, "bader_charges_e": {"In2": 1.59, "N118": -1.24}, "gap_eV": {"r²SCAN+rVV10": 1.12, "HSE06-D3(BJ)": 1.75}, "band_edges_from_the_vacuum_eV": {"r²SCAN+rVV10": {"highest_filled": -4.95, "lowest_empty": -3.83}, "HSE06-D3(BJ)": {"highest_filled": -5.3, "lowest_empty": -3.55}}, "dipole_e_Å": 0.87, "other_bonds_since_the_reactants": "In1–N118 formed"}, {"state": "the leaving gas", "is": "a molecule of CH₄", "lengths_Å": {"H119–C114": 1.09}, "bonded_neighbours_Å": {"C114": "H119 1.09, H117 1.09, H115 1.09, H116 1.09", "H119": "C114 1.09"}, "bader_charges_e": {"C114": 0.02, "H119": -0.01}, "homo_lumo_gap_eV": {"r²SCAN+rVV10": 9.73, "HSE06-D3(BJ)": 10.18}}]}, "structures": {"about": "Positions in Å of the reacting groups and the atoms that hold them, with the vacuum along +z. The slab is periodic in its plane, so two bonded atoms may be printed a cell apart. The minima and saddles are r²SCAN+rVV10's.", "the path's start": "In1 1.79 2.99 14.53; In2 5.32 2.77 14.95; In3 8.82 2.93 14.74; N6 5.31 4.96 14.74; N22 3.58 2.15 13.79; N23 7.05 2.16 13.79; C114 5.33 2.22 17.05; H115 4.34 2.36 17.48; H116 5.59 1.16 17.14; H117 6.03 2.84 17.62; N118 8.77 1.58 16.58; H119 9.54 1.69 17.24; H120 8.82 0.62 16.15; H121 7.90 1.66 17.09", "saddle 1": "In1 1.92 2.97 14.70; In2 5.12 2.76 15.04; In3 8.80 2.99 14.52; N6 5.30 4.93 14.81; N22 3.57 2.11 13.68; N23 6.96 2.18 13.84; C114 3.45 2.70 16.81; H115 2.46 3.15 17.05; H116 3.42 1.67 17.17; H117 4.10 3.29 17.47; N118 6.09 1.36 16.67; H119 5.72 1.48 17.61; H120 7.10 1.28 16.74; H121 5.75 0.46 16.27", "saddle 2": "In1 1.82 2.92 14.79; In2 5.27 2.80 14.79; In3 8.85 3.00 14.54; N6 5.31 4.96 14.76; N22 3.53 2.15 13.73; N23 7.05 2.15 13.80; C114 1.86 1.98 17.02; H115 0.81 2.09 16.71; H116 1.95 0.92 17.26; H117 1.94 2.60 17.92; N118 4.57 2.04 16.66; H119 3.14 2.11 16.63; H120 4.91 2.47 17.51; H121 4.83 1.05 16.69", "the path's end": "In1 1.79 2.97 14.62; In2 5.30 2.78 14.90; In3 8.83 2.98 14.54; N6 5.31 4.96 14.76; N22 3.56 2.15 13.78; N23 7.05 2.15 13.78; C114 1.47 1.98 17.27; H115 0.78 2.82 17.14; H116 1.24 1.14 16.62; H117 1.37 1.64 18.30; N118 5.02 2.17 16.86; H119 2.52 2.30 17.14; H120 5.65 2.61 17.53; H121 5.20 1.17 16.91"}, "notes_on_the_results": {"doubts": ["The products apart lie below the path's end, so the surface or the molecule has rearranged, and the desorption energy is no plain binding energy.", "In the path's start, from which the barrier counts, the gas is bonded to In3 and not to the reacting site. It binds there by 1.52 eV in r²SCAN+rVV10, so much of that value may be its release, and not the reaction's own barrier."]}, "run_times": ["relaxations with the learned potential PET-MAD and D3(BJ) (117 atoms): 24 s on 8 vCPUs (AMD EPYC).", "search for the step's paths with the learned potential PET-MAD and D3(BJ) (121 atoms): 1,943 s on 16 vCPUs (Intel Xeon).", "r²SCAN+rVV10 relaxation in our DFT code, with the learned potential PET-MAD choosing the steps, 3 runs (116 to 121 atoms): 104 to 506 s each on 16 vCPUs (AMD EPYC, Intel Xeon).", "r²SCAN+rVV10 single point in our DFT code, with a search for lower electronic states, 8 runs (116 to 121 atoms): 121 to 785 s each on 16 vCPUs (AMD EPYC, AMD EPYC 9755, Intel Xeon).", "r²SCAN+rVV10 relaxation of a molecule in our DFT code, with the learned potential PET-MAD choosing the steps, 2 runs (4 to 5 atoms): 12 to 17 s each on 8 vCPUs (AMD EPYC).", "r²SCAN+rVV10 single point of a molecule in our DFT code, with a search for lower electronic states, 2 runs (4 to 5 atoms): 13 to 30 s each on 8 vCPUs (AMD EPYC, AMD EPYC 9755).", "r²SCAN+rVV10 search for saddles and their ends in our DFT code, with the learned potential PET-MAD choosing the steps (121 atoms): 2,317 s on 16 vCPUs (Intel Xeon).", "rev-vdW-DF2 single point of a molecule in our DFT code, with a search for lower electronic states, 2 runs (4 to 5 atoms): 10 to 21 s each on 8 vCPUs (AMD EPYC, AMD EPYC 9755).", "RPBE single point of a molecule in our DFT code, with a search for lower electronic states, 2 runs (4 to 5 atoms): 6 to 11 s each on 8 vCPUs (AMD EPYC, AMD EPYC 9755).", "HSE06-D3(BJ) single point of a molecule in our DFT code, with a search for lower electronic states, 2 runs (4 to 5 atoms): 11 to 21 s each on 8 vCPUs (AMD EPYC, AMD EPYC 9845).", "rev-vdW-DF2 single point in our DFT code, with a search for lower electronic states, 2 runs (117 to 121 atoms): 341 to 353 s each on 16 vCPUs (AMD EPYC 9755, Intel Xeon).", "RPBE single point in our DFT code, with a search for lower electronic states, 2 runs (117 to 121 atoms): 161 to 186 s each on 16 vCPUs (AMD EPYC, Intel Xeon).", "HSE06-D3(BJ) single point in our DFT code, with a search for lower electronic states (117 atoms): 1,108 s on 16 vCPUs (AMD EPYC).", "rev-vdW-DF2 single points on 5 structures in our DFT code, with a search for lower electronic states (121 atoms): 962 s on 16 vCPUs (Intel Xeon).", "RPBE single points on 5 structures in our DFT code, with a search for lower electronic states (121 atoms): 1,227 s on 16 vCPUs (Intel Xeon).", "HSE06-D3(BJ) single points on 5 structures in our DFT code, with a search for lower electronic states (121 atoms): 130 s on one H100.", "r²SCAN+rVV10 force constants by finite differences in our DFT code, 7 runs (116 to 121 atoms): 999 to 4,294 s each on 16 vCPUs (AMD EPYC, AMD EPYC 9755, Intel Xeon, Intel Xeon 6975P-C).", "r²SCAN+rVV10 force constants by finite differences in our DFT code, 2 runs (4 to 5 atoms): 40 to 103 s each on 8 vCPUs (AMD EPYC, AMD EPYC 9755).", "HSE06-D3(BJ) single point in our DFT code, with a search for lower electronic states (121 atoms): 29 s on one H100."]}